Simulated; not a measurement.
{"film": "amorphous InGaZnO₄", "defect": "an oxygen vacancy", "method": "Plane-wave PAW DFT in VASP 6.6.1, with the potentials In_d, Ga_d_GW, Zn, O and H, at 450 eV, in a periodic amorphous cell of about 72 metal atoms, made self-consistent at the one k-point (¼, ¼, ¼). Each run begins with a rough one in PBEsol, which in a charged cell gives a BRMIX warning, as it starts from neutral atoms. Every run is a single point at a structure that r²SCAN relaxed in our DFT code, in a cell that a learned potential had quenched. A defect's structure is a minimum from a search about one site. It needn't be the lowest there, nor its charge the stable one. The cell has one defect for about 100 O, and a uniform background cancels any charge. Its O are matched to the perfect film's by the least movement, which also names any vacant site, and a distance from the defect is from the nearest of that site and its H. r²SCAN and LAK are meta-GGAs, and HSE06 is a screened hybrid. A shift is a core electron's binding energy, as XPS sees it, less its element's mean in the perfect cell. An initial-state shift has no hole, and is that of the depth of r²SCAN's 1s level, for the metals too. A shift with the hole comes from the cost in total energy of taking an electron from one atom's O 1s, In 3d, Ga 2p or Zn 2p shell and out of the cell, while the valence electrons relax, without spin, and the atoms and the other core electrons are held. That cost less the 1s level's depth is set against its mean over eight O, or two atoms of that metal, drawn at random from the perfect cell, and the difference is added to the initial-state shift. A defect's cell is aligned with the perfect one on the levels of the half of the atoms that lie furthest from the defect. The atoms described are any hydroxyl's O, the nearest metal to any H on metal and, where electrons are trapped, the nearby metal or pair of metals whose spheres gain most s electrons in r²SCAN. Beside an H, those must also match the metals that hold the electrons in our DFT code. If that leaves no O or no metal, the most changed one is added, which is that within 4 Å whose 1s level the defect moves most, up or down. In, Ga and Zn count as bonded to O within 2.65, 2.35 and 2.5 Å, and to H within 2.45, 2.2 and 2.25, and H to O within 1.3.", "film's_making": "The film is modelled by 8 cubic, periodic and stoichiometric cells of 168 atoms, with no surface and no hydrogen of their own. A learned potential cooled each from a melt, at 10 K/ps from 1,900 to 700 K, at no pressure. r²SCAN relaxed the cells to zero pressure, though a cube keeps a shear stress of about 1 GPa, and aged them: it put a vacancy (neutral, and +2) or a proton at each O, or a hydride beside each metal atom, relaxed, undid that and relaxed again, and kept any form that was over 0.04 eV lower with no O–O or metal–metal bond. A wider search can still find lower ones. A sputtered or ALD film isn't made so, and its structure may differ.", "known_errors": "An initial-state shift can have the wrong sign beside a defect: in our first 450 or so defects, r²SCAN's hole added 0.4 to 1.0 eV at a hydroxyl, and took 0.3 to 1.0 eV from a metal with trapped electrons, 0.2 ± 0.1 from a hydride's metal and 0.1 ± 0.2 from an O beside a vacancy. Beside a charged defect that was alone, with no free carriers, the shifts would be roughly 0.2 eV higher for each positive charge and lower for each negative one, which can be 100% of them, and that isn't added. The few drawn atoms leave the zero of the shifts with a hole unsure by about 0.04 eV, or 8% of a shift of 0.5 eV. In five defects' cells, a cutoff of 600 eV or four k-points moved r²SCAN's shifts by at most 0.01 eV, or 2% of their mean size. Between gases, such shifts were within about 5% of those of PySCF with all electrons, though each metal had only two or three gases. No larger cell was tried, and no second code has repeated a film.", "lab_check": "Against hydroxyls' measured O 1s shifts in eight crystalline hydroxides and oxyhydroxides, r²SCAN's were 14% (0.16 eV) off on average, mostly too small, which passes our bar of 25%. LAK's and HSE06's were 12% off. In amorphous InGaZnO₄, ZnGa₂O₄ and ZnAl₂O₄, seven separations of O 1s from a metal's line, less the same in that metal's own oxide, were 92% (0.23 eV) off in r²SCAN, which misses that bar, though the sources themselves scatter by 0.1 to 0.3 eV. The shifts of metal–metal bonds in GaSe and InSe had the right sign and were 33% too small, but are too few for a test. No shift at a vacancy or a hydride was checked.", "series": "XPS shifts: oxygen vacancies in amorphous InGaZnO₄", "cell": {"name": "cell 4, site 106", "atoms_with_no_defect": "In24 Ga24 Zn24 O96", "side_Å": 12.96, "film's_density_g/cm³": 5.84}, "charge": "0", "metals_about_the_vacant_site_in_the_perfect_film": "GaZn3", "atoms_within_4_Å_of_the_defect_or_described_below,_by_their_numbers_in_this_cell,_xyz_in_Å": "the vacant site: 0.00 0.00 0.00; Ga 34: -0.23 1.30 0.77; Zn 60: -0.75 -1.06 0.82; Zn 63: -1.23 -0.17 -2.28; Zn 67: 2.29 -1.13 0.85; O 103: -0.88 -2.50 -0.56; O 164: -0.23 2.75 -0.40; O 107: 1.86 -2.03 -0.82; O 142: 0.95 -1.66 2.34; O 110: 0.45 -0.65 -2.97; O 146: 0.99 2.13 2.01; O 81: -2.53 -1.01 1.60; O 112: -1.62 2.01 1.97; O 128: -2.91 -1.02 -1.66; Ga 33: 0.65 -3.49 -0.74; O 94: -1.73 1.64 -2.81; Ga 41: 2.23 -1.29 -2.64; Ga 38: -0.64 2.96 -2.16; Ga 36: -3.02 0.72 2.08; O 153: 2.66 2.60 -0.43; O 162: 3.68 0.06 1.24; O 156: 3.28 0.23 -2.26", "atoms": [{"line": "O 1s of atom 112", "is": "the most changed O within 4 Å", "neighbours_(and_how_many_O_each_metal_has)": "Ga at 1.91 Å (4 O), Ga at 1.96 Å (5 O), Ga at 1.97 Å (3 O), In at 2.47 Å (6 O)", "from_the_defect_Å": 3.25, "in_the_perfect_film": "Ga at 1.86 Å (4 O), Ga at 1.90 Å (4 O), Ga at 2.00 Å (5 O)", "moved_from_there_Å": 0.09, "initial-state_shift_in_r²SCAN_eV": 0.16, "of_which_the_change_from_the_perfect_film_eV": -0.29, "shift_with_the_hole_eV": {"r²SCAN": 0.12, "LAK": 0.12, "HSE06": 0.11}}, {"line": "Ga 2p of atom 34", "is": "a metal with a share of the trapped electrons", "neighbours": "O at 1.85, 1.93 and 1.97 Å; nearest metal Zn at 2.42 Å", "from_the_defect_Å": 1.53, "in_the_perfect_film": "O at 1.81, 1.81, 1.86 and 1.87 Å; nearest metal Ga at 2.85 Å", "moved_from_there_Å": 0.3, "s_electrons_gained_in_r²SCAN": 0.11, "initial-state_shift_in_r²SCAN_eV": 0.15, "of_which_the_change_from_the_perfect_film_eV": -0.01, "shift_with_the_hole_eV": {"r²SCAN": -0.26, "LAK": -0.29, "HSE06": -0.29}}, {"line": "Zn 2p of atom 60", "is": "a metal with a share of the trapped electrons", "neighbours": "O at 1.94, 2.00 and 2.36 Å; nearest metal Ga at 2.42 Å", "from_the_defect_Å": 1.54, "in_the_perfect_film": "O at 1.89, 2.00, 2.02 and 2.06 Å; nearest metal Zn at 2.88 Å", "moved_from_there_Å": 0.52, "s_electrons_gained_in_r²SCAN": 0.08, "initial-state_shift_in_r²SCAN_eV": 0.97, "of_which_the_change_from_the_perfect_film_eV": 0.59, "shift_with_the_hole_eV": {"r²SCAN": 0.45, "LAK": 0.41, "HSE06": 0.43}}], "other_atoms_within_4_Å": {"columns": "the atom (and its neighbours), its distance from the defect in Å, its initial-state shift in r²SCAN, and the change in that from the perfect film, in eV", "rows": ["Zn 63 (3 O, was 4 O) 2.60 0.70 0.57", "Zn 67 (4 O) 2.69 0.52 0.01", "O 103 (Ga2Zn) 2.71 0.55 0.14", "O 164 (InGa2) 2.78 -0.08 -0.17", "O 107 (InGa2Zn) 2.87 0.38 0.09", "O 142 (InGaZn2) 3.02 0.98 -0.15", "O 110 (InGaZn) 3.07 -0.23 0.26", "O 146 (In2Ga2) 3.09 -0.04 -0.18", "O 81 (GaZn2) 3.16 -0.06 -0.20", "O 128 (InGaZn2) 3.50 0.76 0.21", "Ga 33 (4 O) 3.63 0.24 0.09", "O 94 (InGaZn) 3.68 0.09 0.10", "Ga 41 (5 O) 3.68 0.03 0.12", "Ga 38 (4 O) 3.72 -0.12 -0.02", "Ga 36 (4 O) 3.74 -0.15 -0.11", "O 153 (In2Ga) 3.74 -0.24 -0.09", "O 162 (InGaZn) 3.88 0.13 -0.03", "O 156 (In2Ga) 3.99 -0.09 -0.03"]}, "initial-state_shifts_in_r²SCAN_of_the_cell's_95_O": {"mean_change_from_the_perfect_film_of_the_13_within_4_Å_eV": -0.03, "greatest_eV": {"here": 0.98, "at_the_same_sites_in_the_perfect_film": 1.13}, "number_over_+0.8_eV": {"here": 2, "at_the_same_sites_in_the_perfect_film": 1}}, "mean_seconds_for_one_hole_on_16_vCPUs,_with_the_last_two_starting_from_r²SCAN's_orbitals": {"the start in PBEsol": 220, "r²SCAN": 328, "LAK": 411, "HSE06": 2224}, "run_times": ["r²SCAN ground state, with core levels and field gradients, in VASP, 2 runs (167 to 168 atoms): 507 to 1,881 s each on 16 vCPUs (Intel Xeon).", "single points with a core hole in r²SCAN, then LAK, then HSE06, in VASP, 3 runs (167 atoms): 2,744 to 3,554 s each on 16 vCPUs (AMD EPYC, Intel Xeon).", "LAK ground state, with core levels and field gradients, in VASP (167 atoms): 571 s on 16 vCPUs (Intel Xeon).", "HSE06 ground state, with core levels and field gradients, in VASP (167 atoms): 3,789 s on 16 vCPUs (Intel Xeon)."]}